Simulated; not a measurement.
{"title": "On YF₃(010), one Y atom takes 2 acac in exchange for the surface's halide", "sort": "ligand exchange", "process": "A model of a step in thermal atomic layer etching. Materials and reagents are varied systematically, so this pair needn't be a known or workable etch.", "surface": "YF₃(010). The reacting atom is one of the top Y atoms, chosen for its low coordination. It starts with 8 F as neighbours, of which no F is terminal.", "notation": "Each energy is that of its equation's right side less the left, so it's negative where energy is released. What isn't in square brackets is a gas. acac is acetylacetonate.", "series": [{"series": "On fluorides and fluorinated surfaces, a metal atom takes 2 acac in exchange for the surface's halide", "what_changes": "the surface", "here": "YF₃(010)"}, {"series": "On YF₃(010), one Y atom takes 2 of an anionic ligand in exchange for the surface's halide", "what_changes": "the ligand", "here": "acac"}, {"series": "On YF₃(010), one Y atom takes one acac after another", "what_changes": "their number", "here": 2}], "method": {"slab": "The slab was cut from the crystal, at r²SCAN+rVV10's lattice, as a stoichiometric and nonpolar one whose ending the learned potential PET-MAD chose. Both its sides were relaxed in r²SCAN+rVV10 before its lowest atoms were held. For this record DFT relaxed all but the 36 held atoms of the slab's 144 (Y₃₆F₁₀₈), in a periodic cell of 13.02 by 13.46 Å at 71° (1.66 nm²) that is 30 Å high.", "dft": "Plane-wave PAW DFT in our DFT code, with a cutoff of 570 eV (around which the plane waves fade out), the Γ point alone, Gaussian smearing of 0.02 eV and a dipole correction. Each gas is one molecule in a box, at the same cutoff. Structures were converged on r²SCAN+rVV10's own forces, to 0.03 eV/Å unless a doubt says otherwise, by our optimiser, in which a learned potential only chooses the next point. Each energy is then a single point with a search for lower electronic states, magnetic ones included. The values in HSE06-D3(BJ), rev-vdW-DF2, RPBE and ωB97M-V are such single points on r²SCAN+rVV10's structures, and not those methods' own minima or saddles. RPBE has no dispersion term, so can put a state that dispersion binds, as it does a large adsorbed molecule, far too high.", "search": "Each changed surface was searched with the potential PET-MAD-S 1.6, learned from r²SCAN without spin, with D3(BJ) added, in 144 to 528 relaxations from random starts, short hot dynamics, ligands placed anew and hops of anions. Only forms in which every ligand is whole and bonded to the reacting atom, and no other metal atom has moved by over 1.6 Å, were counted. Those counts include a deeper search, from new starts and with more moves of anions, for the surface with 2 acac on its Y atom and 2 F fewer and the surface without its Y atom and 3 F. The vacancy was also searched without the limit on moves, which gained 0.1 eV at most. Molecules' shapes and spins were searched with the learned potential OrbMol-v2. DFT relaxed the lowest one or few of each, and its own lowest is given. A lower form may exist.", "crystal": "The bulk crystal is YF₃ in the space group Pnma, relaxed in r²SCAN+rVV10, with a 4×3×5 mesh of k-points."}, "known_errors": ["This sort missed our check against the temperatures at which chlorosilanes and TiCl₄ begin to etch fluoride powders, which tests only an order. Over 17 cases, the energy of an atom's whole removal from one flat face in r²SCAN+rVV10 put 28 of 38 like pairs (74%) in the measured order, where the mark was 75% and chance gives 50%. Those cases rest on seven slabs, and no other ligand or sort of surface was tested.", "A search with twice the effort and another seed led DFT to a form of one of the changed surfaces over 0.1 eV lower in 11 of 46 repeated cases (by up to 1.33 eV). Those repeats were made without any deeper search. On halides, slabs with 1.5 to 2.1 times the atoms changed 12 cases' energies by 0.076 eV on average (2.1% of their mean size), and by at most 0.22. VASP, on the same structures and where it found the same total moments, changed 26 cases' energies by 0.035 eV on average (1.3% of their mean size), and by at most 0.18. A finer k-mesh changed 24 cases' energies by 0.007 eV on average (0.2% of their mean size), and by at most 0.08.", "With two or more ligands on the atom, one search alone can miss a far lower form. ", "Molecules and crystals passed our check of the changes between like cases, against measured or tabulated enthalpies, which include the vibrations that these energies lack. r²SCAN+rVV10's mean errors, with their shares of the enthalpies' mean size, were 0.17 eV (5%) for 19 sublimations of halides, 0.10 eV (9%) for 13 gaseous dimers and adducts, 0.31 eV (33%) for 9 gas reactions that each exchange two to four F for Cl (half of it from InF₃ alone) and 0.33 eV (35%) for 4 reactions that form gaseous acetylacetonates. In the first two groups its values mostly lie above the enthalpies. On r²SCAN+rVV10's structures the four shares were 4, 8, 50 and 52% in HSE06-D3(BJ); 11, 10, 39 and 46% in rev-vdW-DF2; 43, 42, 41 and 53% in RPBE; 4, 5, 35 and 24% in ωB97M-V.", "Energies are electronic ones, extrapolated to no smearing, with no zero-point, thermal or entropy terms and no spin–orbit coupling. They hold for this slab and coverage, and the slab's size wasn't varied for this case.", "These are differences between minima. No barrier was calculated, nor any decomposition of the ligands, and each gas is the one written molecule, though some would condense or form larger ones."], "values": [{"quantity": "energy to take up the last ligand from its acid", "definition": "[the surface with 1 acac on its Y atom and 1 F fewer] + Hacac → [the surface with 2 acac on its Y atom and 2 F fewer] + HF", "eV": {"r²SCAN+rVV10": 0.08, "HSE06-D3(BJ)": 0.03, "rev-vdW-DF2": 0.19, "RPBE": 1.21, "ωB97M-V": -0.07}, "agreement": "The 4 methods with dispersion disagree on the sign, and span 0.26 eV. RPBE, without dispersion, has the same sign as r²SCAN+rVV10."}, {"quantity": "energy for the atom to leave with its ligands", "definition": "[the surface with 2 acac on its Y atom and 2 F fewer] → [the surface without its Y atom and 3 F] + YF(acac)₂", "eV": {"r²SCAN+rVV10": 5.35, "HSE06-D3(BJ)": 4.84, "rev-vdW-DF2": 4.35, "RPBE": 0.8, "ωB97M-V": 5.56}, "agreement": "The 4 methods with dispersion agree on the sign, and span 1.21 eV, or 23% of r²SCAN+rVV10's value. RPBE, without dispersion, has the same sign as r²SCAN+rVV10."}, {"quantity": "energy for the atom to leave as its plain halide", "definition": "[the starting surface] → [the surface without its Y atom and 3 F] + YF₃", "eV": {"r²SCAN+rVV10": 6.57, "HSE06-D3(BJ)": 5.97, "rev-vdW-DF2": 5.6, "RPBE": 3.51, "ωB97M-V": 6.66}, "agreement": "The 4 methods with dispersion agree on the sign, and span 1.06 eV, or 16% of r²SCAN+rVV10's value. RPBE, without dispersion, has the same sign as r²SCAN+rVV10."}, {"quantity": "energy of the whole removal from this site", "definition": "[the starting surface] + 2 Hacac → [the surface without its Y atom and 3 F] + YF(acac)₂ + 2 HF", "eV": {"r²SCAN+rVV10": 5.35, "HSE06-D3(BJ)": 4.7, "rev-vdW-DF2": 4.55, "RPBE": 2.76, "ωB97M-V": 5.3}, "agreement": "The 4 methods with dispersion agree on the sign, and span 0.80 eV, or 15% of r²SCAN+rVV10's value. RPBE, without dispersion, has the same sign as r²SCAN+rVV10."}, {"quantity": "energy of the whole removal from the bulk crystal", "definition": "[one Y atom's share of the bulk crystal] + 2 Hacac → YF(acac)₂ + 2 HF", "eV": {"r²SCAN+rVV10": 3.6, "HSE06-D3(BJ)": 3.23, "rev-vdW-DF2": 3.07, "RPBE": 1.87, "ωB97M-V": 3.46}, "agreement": "The 4 methods with dispersion agree on the sign, and span 0.53 eV, or 15% of r²SCAN+rVV10's value. RPBE, without dispersion, has the same sign as r²SCAN+rVV10."}, {"quantity": "energy to take up the last ligand from another reagent", "definition": "[the surface with 1 acac on its Y atom and 1 F fewer] + Sn(acac)₂ → [the surface with 2 acac on its Y atom and 2 F fewer] + SnF(acac)", "eV": {"r²SCAN+rVV10": -0.15, "HSE06-D3(BJ)": -0.2, "rev-vdW-DF2": -0.07, "RPBE": 0.65, "ωB97M-V": -0.22}, "agreement": "The 4 methods with dispersion agree on the sign, and span 0.15 eV, or 100% of r²SCAN+rVV10's value. RPBE, without dispersion, has the opposite sign to r²SCAN+rVV10."}, {"quantity": "energy of the whole removal from this site by that reagent", "definition": "[the starting surface] + 2 Sn(acac)₂ → [the surface without its Y atom and 3 F] + YF(acac)₂ + 2 SnF(acac)", "eV": {"r²SCAN+rVV10": 4.89, "HSE06-D3(BJ)": 4.25, "rev-vdW-DF2": 4.03, "RPBE": 1.63, "ωB97M-V": 5.0}, "agreement": "The 4 methods with dispersion agree on the sign, and span 0.97 eV, or 20% of r²SCAN+rVV10's value. RPBE, without dispersion, has the same sign as r²SCAN+rVV10."}], "notes": ["In the search for the surface with 2 acac on its Y atom and 2 F fewer, the learned potential met a form 0.12 eV below its own lowest, in which a ligand was no longer bonded to the reacting atom, and which DFT didn't calculate. That form was passed over, so the state may be metastable."], "states": {"about": "All of these are r²SCAN+rVV10's, unless a key names another method. An atom's number is its place in the cell, and a bonded neighbour is any atom within about 1.3 times the sum of the covalent radii. A slab's gap and edges are those of the whole thin slab at its k-points, surface states and underside included, so they aren't the material's own. Where a molecule has no bound empty level, its LUMO is a state of its box. The dipole is the whole cell's, and is positive where its positive end is on top. Numbers differ from state to state. Positions are those of the reacting atom, its ligands and their bonded neighbours, or of the atoms around a vacancy, with the vacuum along +z.", "each": [{"state": "the starting surface", "formula": "Y₃₆F₁₀₈", "bonded_neighbours_Å": {"Y27": "8 F at 2.22 to 2.46"}, "bonds_that_tie_it_to_the_surface_Å": {"Y27": [2.22, 2.22, 2.26, 2.27, 2.28, 2.32, 2.39, 2.46]}, "bader_charges_e": {"Y27": 2.43}, "gap_eV": {"r²SCAN+rVV10": 7.86, "HSE06-D3(BJ)": 9.2}, "band_edges_from_the_vacuum_eV": {"r²SCAN+rVV10": {"highest_filled": -9.48, "lowest_empty": -1.62}, "HSE06-D3(BJ)": {"highest_filled": -10.58, "lowest_empty": -1.39}}, "dipole_e_Å": 0.01, "positions_Å": "Y27 10.50 5.57 14.11; F57 12.57 6.51 14.15; F61 10.30 7.43 12.80; F67 8.23 6.51 14.16; F95 11.31 3.32 14.16; F101 11.38 5.33 11.98; F102 9.23 4.24 12.80; F124 10.25 7.39 15.37; F128 9.29 4.20 15.37"}, {"state": "the surface with 1 acac on its Y atom and 1 F fewer", "formula": "Y₃₆C₅H₇O₂F₁₀₇", "other_starts_relaxed_by_dft_lie_higher_by_eV": [0.0, 0.06, 0.06], "bonded_neighbours_Å": {"Y27": "F102 2.23, F127 2.24, F61 2.25, F101 2.27, F57 2.28, F95 2.35, F67 2.46, O144 2.33"}, "bonds_that_tie_it_to_the_surface_Å": {"Y27": [2.23, 2.24, 2.25, 2.27, 2.28, 2.35, 2.46]}, "ligands'_bonds_to_metal_atoms_Å": ["acac: O144–Y11 2.43, O144–Y27 2.33, O150–Y11 2.24"], "rise_from_its_starting_place_Å": -0.05, "bader_charges_e": {"Y27": 2.41, "O144": -1.3, "O150": -1.24, "sum over the ligands": -0.72}, "gap_eV": {"r²SCAN+rVV10": 3.83, "HSE06-D3(BJ)": 4.69}, "dipole_e_Å": 0.6}, {"state": "the surface with 2 acac on its Y atom and 2 F fewer", "formula": "Y₃₆C₁₀H₁₄O₄F₁₀₆", "other_starts_relaxed_by_dft_lie_higher_by_eV": [0.03, 0.03, 0.06], "bonded_neighbours_Å": {"Y27": "O143 2.24, O149 2.43, O163 2.58, F61 2.28, F57 2.30, F102 2.31, F95 2.37, F101 2.40, F67 2.49"}, "bonds_that_tie_it_to_the_surface_Å": {"Y27": [2.28, 2.3, 2.31, 2.37, 2.4, 2.49]}, "ligands'_bonds_to_metal_atoms_Å": ["acac: O143–Y27 2.24, O149–Y27 2.43, O149–Y28 2.35", "acac: O157–Y8 2.21, O163–Y11 2.25, O163–Y27 2.58"], "rise_from_its_starting_place_Å": 0.15, "bader_charges_e": {"Y27": 2.41, "O143": -1.24, "O149": -1.3, "O157": -1.26, "O163": -1.3, "sum over the ligands": -1.47}, "gap_eV": {"r²SCAN+rVV10": 3.58, "HSE06-D3(BJ)": 4.45}, "band_edges_from_the_vacuum_eV": {"r²SCAN+rVV10": {"highest_filled": -5.86, "lowest_empty": -2.28}, "HSE06-D3(BJ)": {"highest_filled": -6.35, "lowest_empty": -1.9}}, "dipole_e_Å": 1.04, "positions_Å": "Y8 13.37 8.74 14.23; Y11 9.00 8.80 14.06; Y27 10.56 5.55 14.26; Y28 9.00 2.32 14.05; F57 12.66 6.48 14.08; F61 10.36 7.42 12.97; F67 8.23 6.44 14.14; F95 11.29 3.29 14.20; F101 11.36 5.31 12.01; F102 9.24 4.23 12.90; O143 11.48 5.36 16.29; C144 11.28 4.87 17.42; C145 12.37 5.02 18.44; C146 10.11 4.15 17.77; C147 9.15 3.76 16.86; C148 8.00 2.90 17.29; O149 9.16 4.08 15.60; H150 11.96 5.35 19.40; H151 13.12 5.72 18.08; H152 12.84 4.04 18.61; H153 10.01 3.80 18.79; H154 7.97 2.75 18.36; H155 8.07 1.91 16.82; H156 7.05 3.34 16.95; O157 12.39 8.35 16.17; C158 12.07 8.44 17.37; C159 13.11 8.95 18.33; C160 10.77 8.11 17.83; C161 9.75 7.72 17.00; C162 8.38 7.47 17.55; O163 9.88 7.56 15.72; H164 14.01 8.35 18.22; H165 12.78 8.93 19.37; H166 13.38 9.97 18.04; H167 10.56 8.22 18.89; H168 8.33 7.58 18.63; H169 8.06 6.46 17.28; H170 7.66 8.15 17.09"}, {"state": "Hacac", "formula": "C₅H₈O₂", "bonded_neighbours_Å": {"H1": "O8 1.03"}, "bader_charges_e": {"H1": 0.65, "O8": -1.2}}, {"state": "HF", "formula": "HF", "bonded_neighbours_Å": {"H1": "F2 0.92"}, "bader_charges_e": {"H1": 0.72, "F2": -0.72}}, {"state": "the surface without its Y atom and 3 F", "formula": "Y₃₅F₁₀₅", "other_starts_relaxed_by_dft_lie_higher_by_eV": [0.08, 0.15], "bonded_neighbours_Å": {"F100": "Y27 2.15, Y29 2.22", "F60": "Y11 2.14, Y12 2.28", "F99": "Y12 2.16, Y26 2.18", "F124": "Y11 2.20, Y30 2.24", "F93": "Y25 2.17, Y27 2.21", "Y27": "F100 2.15, F96 2.20, F93 2.21, F103 2.22, F107 2.28, F125 2.28, F102 2.41", "Y11": "F60 2.14, F124 2.20, F70 2.23, F121 2.24, F64 2.25, F66 2.28, F57 2.48", "F56": "Y8 2.17, Y34 2.24"}, "gap_eV": {"r²SCAN+rVV10": 7.24, "HSE06-D3(BJ)": 8.47}, "dipole_e_Å": 0.33, "positions_Å": "Y11 9.01 8.77 13.99; Y27 9.16 2.35 14.03; F56 13.67 7.05 15.16; F60 10.40 7.58 12.88; F93 11.24 2.96 14.44; F99 11.41 5.34 11.85; F100 9.31 4.11 12.81; F124 8.19 6.81 14.54"}, {"state": "YF(acac)₂", "formula": "YC₁₀H₁₄O₄F", "bonded_neighbours_Å": {"Y1": "F2 2.00, O23 2.23, O3 2.23, O17 2.23, O9 2.23"}, "bader_charges_e": {"Y1": 2.31, "F2": -0.78, "O3": -1.28, "O9": -1.28, "O17": -1.28, "O23": -1.28}, "homo_lumo_gap_eV": {"r²SCAN+rVV10": 3.64, "HSE06-D3(BJ)": 4.45}, "positions_Å": "Y1 9.55 11.28 11.52; F2 8.89 12.74 12.71; O3 11.38 11.94 10.43; C4 11.64 12.30 9.24; C5 13.06 12.72 8.97; C6 10.70 12.34 8.20; C7 9.35 11.99 8.34; C8 8.43 12.10 7.16; O9 8.83 11.60 9.43; H10 13.23 13.00 7.93; H11 13.73 11.90 9.25; H12 13.31 13.56 9.62; H13 11.04 12.66 7.22; H14 7.63 12.80 7.40; H15 7.96 11.13 7.00; H16 8.94 12.42 6.26; O17 8.24 9.49 11.66; C18 8.34 8.34 12.21; C19 7.14 7.45 12.08; C20 9.47 7.89 12.91; C21 10.62 8.66 13.12; C22 11.76 8.09 13.91; O23 10.79 9.84 12.67; H24 7.29 6.48 12.54; H25 6.92 7.31 11.02; H26 6.28 7.94 12.53; H27 9.44 6.90 13.34; H28 12.67 8.11 13.31; H29 11.57 7.07 14.25; H30 11.94 8.73 14.78"}, {"state": "YF₃", "formula": "YF₃", "bonded_neighbours_Å": {"Y1": "F2 1.99, F4 1.99, F3 1.99"}, "bader_charges_e": {"Y1": 2.32, "F4": -0.77}}, {"state": "Sn(acac)₂", "formula": "SnC₁₀H₁₄O₄", "bonded_neighbours_Å": {"Sn1": "O8 2.15, O22 2.15, O2 2.26, O16 2.26"}, "bader_charges_e": {"Sn1": 1.45, "O22": -1.25}}, {"state": "SnF(acac)", "formula": "SnC₅H₇O₂F", "bonded_neighbours_Å": {"Sn1": "F2 1.96, O9 2.13, O3 2.13"}, "bader_charges_e": {"Sn1": 1.44, "F2": -0.76, "O9": -1.25}}]}, "run_times": ["r²SCAN+rVV10 relaxation in our DFT code, with the learned potential PET-MAD choosing the steps, 15 runs (140 to 170 atoms): 48 to 258 s each on 16 vCPUs (AMD EPYC, Intel Xeon).", "r²SCAN+rVV10 single point in our DFT code, with a search for lower electronic states, 15 runs (140 to 170 atoms): 97 to 539 s each on 16 vCPUs (AMD EPYC, Intel Xeon).", "search for low forms with the learned potential PET-MAD and D3(BJ), 7 runs (140 to 170 atoms): 2,102 to 5,131 s each on 16 vCPUs (AMD EPYC, Intel Xeon).", "search for low forms with the learned potential PET-MAD and D3(BJ) (144 atoms): 2,673 s on 32 vCPUs (AMD EPYC).", "rev-vdW-DF2 single point in our DFT code, with a search for lower electronic states, 5 runs (140 to 170 atoms): 47 to 177 s each on 16 vCPUs (AMD EPYC, Intel Xeon).", "RPBE single point in our DFT code, with a search for lower electronic states, 5 runs (140 to 170 atoms): 35 to 99 s each on 16 vCPUs (AMD EPYC, Intel Xeon).", "HSE06-D3(BJ) single point in our DFT code, with a search for lower electronic states, 3 runs (140 to 157 atoms): 19 to 25 s each on one H200.", "ωB97M-V single point in our DFT code, with a search for lower electronic states, 3 runs (140 to 157 atoms): 54 to 77 s each on one H200.", "HSE06-D3(BJ) single point in our DFT code, with a search for lower electronic states (170 atoms): 1,649 s on 16 vCPUs (Intel Xeon).", "a run of our DFT code that needed more memory, 2 runs (30 to 170 atoms): 367 to 845 s each on 16 vCPUs (AMD EPYC, Intel Xeon).", "ωB97M-V single point in our DFT code, with a search for lower electronic states (170 atoms): 3,217 s on 32 vCPUs (AMD EPYC 9755).", "search for a molecule's low forms with the learned potential OrbMol-v2, 6 runs (2 to 30 atoms): 13 to 932 s each on 8 vCPUs (AMD EPYC, Intel Xeon).", "r²SCAN+rVV10 relaxation of a molecule in our DFT code, with the learned potential OrbMol-v2 choosing the steps, 6 runs (2 to 30 atoms): 12 to 823 s each on 16 vCPUs (AMD EPYC, Intel Xeon).", "r²SCAN+rVV10 single point of a molecule in our DFT code, with a search for lower electronic states, 4 runs (2 to 16 atoms): 32 to 53 s each on 8 vCPUs (AMD EPYC).", "rev-vdW-DF2 single point of a molecule in our DFT code, with a search for lower electronic states, 4 runs (2 to 16 atoms): 18 to 34 s each on 8 vCPUs (AMD EPYC).", "RPBE single point of a molecule in our DFT code, with a search for lower electronic states, 4 runs (2 to 16 atoms): 9 to 20 s each on 8 vCPUs (AMD EPYC).", "HSE06-D3(BJ) single point of a molecule in our DFT code, with a search for lower electronic states, 3 runs (15 to 29 atoms): 13 to 19 s each on one H200.", "ωB97M-V single point of a molecule in our DFT code, with a search for lower electronic states, 3 runs (15 to 29 atoms): 21 to 29 s each on one H200.", "HSE06-D3(BJ) single point of a molecule in our DFT code, with a search for lower electronic states, 2 runs (2 to 4 atoms): 19 to 25 s each on 8 vCPUs (AMD EPYC).", "ωB97M-V single point of a molecule in our DFT code, with a search for lower electronic states, 2 runs (2 to 4 atoms): 66 to 103 s each on 8 vCPUs (AMD EPYC).", "HSE06-D3(BJ) single point in our DFT code, with a search for lower electronic states (140 atoms): 21 s on one H100.", "ωB97M-V single point in our DFT code, with a search for lower electronic states (140 atoms): 56 s on one H100.", "r²SCAN+rVV10 single point of a molecule in our DFT code, with a search for lower electronic states, 2 runs (29 to 30 atoms): 47 to 289 s each on 16 vCPUs (AMD EPYC, Intel Xeon).", "rev-vdW-DF2 single point of a molecule in our DFT code, with a search for lower electronic states, 2 runs (29 to 30 atoms): 32 to 73 s each on 16 vCPUs (AMD EPYC, Intel Xeon).", "RPBE single point of a molecule in our DFT code, with a search for lower electronic states, 2 runs (29 to 30 atoms): 17 to 41 s each on 16 vCPUs (AMD EPYC, Intel Xeon).", "HSE06-D3(BJ) single point of a molecule in our DFT code, with a search for lower electronic states (30 atoms): 361 s on 16 vCPUs (Intel Xeon).", "ωB97M-V single point of a molecule in our DFT code, with a search for lower electronic states (30 atoms): 691 s on 32 vCPUs (AMD EPYC 9755).", "r²SCAN+rVV10 single point of the bulk crystal in our DFT code, with a search for lower electronic states (16 atoms): 11 s on 16 vCPUs (AMD EPYC).", "rev-vdW-DF2 single point of the bulk crystal in our DFT code, with a search for lower electronic states (16 atoms): 7 s on 16 vCPUs (AMD EPYC).", "RPBE single point of the bulk crystal in our DFT code, with a search for lower electronic states (16 atoms): 6 s on 16 vCPUs (AMD EPYC).", "HSE06-D3(BJ) single point of the bulk crystal in our DFT code, with a search for lower electronic states (16 atoms): 19 s on one H100.", "ωB97M-V single point of the bulk crystal in our DFT code, with a search for lower electronic states (16 atoms): 21 s on one H100."]}